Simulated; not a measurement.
{"formula": "Pb4IF7", "space_group": "Cmcm", "property": "Bader charges", "method": {"name": "r²SCAN, with Bader's analysis of the density", "program": "our DFT code", "known_error": "In our tests on over 100 crystals, our DFT code's and VASP's mean charges of an element differed by 0.01 e in the median, and by about 0.3 e at most, in perchlorates, where our DFT code's match a calculation with all the electrons."}, "notes": ["Sites are numbered by element in the order of the structure's list, and are given only where an element's atoms differ by 0.05 e or more.", "A Bader charge is not an oxidation state: in a salt it's usually smaller, and in an alloy it also counts how the atoms share the space.", "Our own script averages the atoms' charges, and gives any maximum of the density on a bond between two like atoms of a non-metal or metalloid to those atoms.", "The values leave out spin–orbit coupling.", "The remaining notes are on the crystal's structure and ground state.", "Without spin–orbit coupling, the gap in r²SCAN of a halide of Tl or Pb is typically about 10% too narrow.", "With spin–orbit coupling a gap in r²SCAN is usually too narrow, so it needn't be nearer the real one than the gap without."], "values": {"mean_charges_e": {"Pb": 1.56, "I": -0.66, "F": -0.8}, "charges_of_unlike_sites_e": {"Pb1": 1.64, "Pb2": 1.63, "Pb3": 1.45, "Pb4": 1.5}, "mean_basin_volumes_Å3": {"Pb": 21.6, "I": 45.8, "F": 13.7}}, "structure": {"cell": {"a": 6.093, "b": 24.964, "c": 6.018}, "sites": [["Pb", "4c", 0, 0.0465, 0.25], ["Pb", "4c", 0, 0.4414, 0.25], ["Pb", "4c", 0, 0.6737, 0.25], ["Pb", "4c", 0, 0.848, 0.25], ["I", "4c", 0, 0.2502, 0.25], ["F", "4c", 0, 0.9387, 0.25], ["F", "8e", 0.2744, 0, 0], ["F", "16h", 0.2327, 0.3795, 0.5197]], "relaxed_in": "r²SCAN", "starting_structure": "a calculated one from the Materials Project"}, "ground_state": {"method": "r²SCAN", "program": "our DFT code", "energy_above_hull_meV_per_atom": 2, "magnetic_order": "none"}, "run_times": {"this_property": ["Our DFT code, r²SCAN single point with Bader charges (24 atoms, 100 k-points): 14 s on 16 vCPUs (AMD EPYC)."]}}